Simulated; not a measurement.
{"title": "A matched pair for the selective deposition of Ru: Ru(tmm)(CO)₃, with AcOH as the inhibitor, on Cu(111) and on SiOCH", "precursor": "Ru(tmm)(CO)₃ [tricarbonyl(trimethylenemethane)ruthenium]", "inhibitor": "AcOH [acetic acid]", "co-reactant": "H₂ [hydrogen]", "series": ["Selective deposition: each precursor, after AcOH [acetic acid], on two surfaces. The first is bare Cu(111), and the second is methylated amorphous SiO₂ (a model of SiOCH), with 2.8 Si–CH₃ and 1.4 OH per nm²", "Selective deposition: Ru(tmm)(CO)₃ [tricarbonyl(trimethylenemethane)ruthenium], after each inhibitor, on two surfaces. The first is bare Cu(111), and the second is methylated amorphous SiO₂ (a model of SiOCH), with 2.8 Si–CH₃ and 1.4 OH per nm²"], "method": "Plane-wave PAW DFT, on periodic slabs. Learned potentials quenched any glass and proposed the poses and paths, and r²SCAN+rVV10 refined the lowest, so it gives the structures, bond lengths and charges. The other functionals' energies are single points on those structures, with hybrids only where the slab has a gap. A lower pose or path may exist, and only a few sorts of first reaction were searched. On a layer those were up to three sorts at what is left of the surface, and one attack on the inhibitor.", "known_errors": "Such calculations failed our test of whether they predict a measured selectivity. A kinetic rule, which we fixed beforehand, turned their energies into a call of growth on one surface, on the other, or with no selectivity. It was right for 22 of 50 published cases (44%), where always saying “no selectivity” is right for 25. Of the 25 selective cases it got 6 and had 3 backwards, and it called 9 of the other 25 selective. Where all the functionals agreed it was right for 19 of 38. On 24 further cases it got 11, as does that same guess. This tests the slabs, the energies and that rule together, and says nothing of any one energy's accuracy. The simpler comparisons of rates that are given here weren't tested themselves, and neither they nor the methods' agreement should be read as a forecast of whether or where a film grows. Each surface is one small, ideal patch, which is taken to stay as it is. A rate is that of the most reactive site that was found, however scarce, so a face with few such sites can seem as reactive as one with many. Steps, grain boundaries, dirt, later reactions, the precursor's decomposition in the gas and the growth of nuclei are left out, so a ratio of first steps' rates isn't a film's selectivity. This method's transition states missed our check against measurements: r²SCAN+rVV10 put 18 of 19, mostly of small molecules on silicon and metals, lower against the gas than experiments do, and was off by 0.38 eV on average (76% of their mean size, or 3.7 decades in a rate at 250 °C), and rev-vdW-DF2 by 0.30 eV (59%). A second check judged r²SCAN+rVV10's mean errors by pass marks that we fixed beforehand. Its measurements are mostly of small molecules, and its desorptions mostly of weakly bound ones, near 200 K. The 55 free-energy barriers to desorption from metals were 22% off, mostly too high, which passes, but is no better than guessing one value for all (rev-vdW-DF2 was 30% off, mostly too low, and misses). Without Au and Ag r²SCAN+rVV10's error is 32%, which would miss. The 31 on bare oxides and graphite were 18% off, which passes (rev-vdW-DF2 was 29% off, and misses). The 20 prefactors of desorption were 1.5 decades off, mostly too high, which only just passes, but is no better than guessing one value for all. The 16 free-energy barriers to a first reaction on metals were 26% off, mostly too low, which misses (rev-vdW-DF2 was 26% off, mostly too low, and misses). The 14 free-energy barriers to a layer's decomposition on metals were 51% off, mostly too high, which misses, and is no better than guessing one value for all (rev-vdW-DF2 was 50% off, and misses). The worst was four times too high, in a perfect layer that left its fragments no free site, and 3 more layers gave no value. The 10 chances that a precursor reacts at a collision were 4.2 decades off, too high in 8, which misses, and is no better than guessing one value for all (rev-vdW-DF2 was 4.0 decades off, too high in 8, and misses). About half of those references are our estimates from the dose that saturates a face, whereas the calculation is for its best site. The 12 chances that H₂ or CH₄ reacts at a collision with a metal were 1.6 decades off, too high in 12, which passes (rev-vdW-DF2 was 1.0 decades off, too high in 10, and passes). The 43 full layers' densities were 27% off, which misses. On metals the outcome was right for 42 of 43 molecules that react on heating, and 18 of 27 that leave whole, which misses. Another 5 of its slowest cases hadn't ended. No rate was checked for a precursor of Mo, Ru or Hf, on a native oxide, or for any precursor on a layer. The SiOCH slab may not be in its lowest form. ", "definitions": "Energies are electronic ones, in eV, with no zero-point term. A binding energy, a top and a reaction energy count from the surface and the molecule apart, and are negative where they lie lower. A reaction's top is its highest saddle, or what stands in for one, and its products may lie higher still. Its barrier is that top above the whole molecule's bound state, as it's given. No barrier was searched between that state and the gas or a path's start, so the desorption barrier is taken as the binding's size. A reaction's values are those of the site where its path was followed, and its product may lie lower at another. A table of the fastest reaction's rates takes each method's own fastest at each temperature. But on a layer each reaction's way in from the gas was followed too, and gives the top where it's the harder step. A layer's loss counts from the intact layer, with any co-reactant apart. It's that of one of the better-held molecules, so a weaker one may go sooner, and the last ones later. A method that has no value for it is given r²SCAN+rVV10's in the fates. Those and the uptakes are a freshly dosed layer's, before any co-reactant. A star marks what is bound to the surface, and ·H a molecule or ligand that has taken up a hydrogen.", "rates": {"about": "Rates are by transition-state theory, from each named method's energies on r²SCAN+rVV10's structures, with a value for each temperature. The spread is the range of the methods' logarithms. rev-vdW-DF2 and optB88-vdW are close kin, so their agreement shows little. Gases are ideal, with their translation, rigid rotation, symmetry number and spin. Calculated vibrations are r²SCAN+rVV10's harmonic ones, of the whole molecule and of the surface's light atoms that it engages. A small imaginary one counts as real, and any under 50 cm⁻¹ is raised to that. Estimated vibrations come from a rule of ours, which turns a gas's rigid motions into soft vibrations and is fitted to calculated ones, so their prefactors are only typical ones. On 919 calculated states, most of them outside that fit, it misses the free energy's thermal part by 12% on average (about 13-fold in a rate at 280 °C), and by far more with bulky ligands, so it's shifted to match a like calculated state where there is one. For a bulky precursor that is bonded or reacting on an insulator's layer, that shift instead comes from fits of ours to how tightly its structure is held, made on about 4,000 calculated states. With each face left out in turn, they miss those states' thermal part by 5% on average (about threefold in a rate at 250 °C). They're less sure in the most crowded states, and at a top that is no saddle. On a conductor's layer the same fits are used, and are less sure, since they were made on insulators. They're corrected there by half of their mean miss on the clean face, for that precursor or else for others. Every site is taken to cover 0.2 nm², to match the calculated one, to ignore its neighbours and to trap each molecule that strikes it while it's empty. Desorption follows from that by detailed balance. “At once” marks a constant over kT/h, about 10¹³ s⁻¹, where this theory fails and no spread is given. A reaction's rate is how fast an unreacted site is converted for good, if that were its only reaction. A product can fall back until its by-product leaves, or until a further step uses it up, which is assumed to take a second. Only the time that a site spends unreacted is counted, unless a reaction's note says otherwise, so a rate can exceed that step's. A layer's group that leaves as a molecule counts as lost only once it's in the gas. An H atom that splits off an arriving molecule on a metal is assumed not to return. The rate includes the wait for a molecule, so it can't exceed the collisions, and methods that all reach that limit may still differ on the barrier. Tunnelling, other conformers and a weakly bound molecule's free gliding are left out, so the spread isn't the whole error. These are single steps on an ideal face, and not rates of growth.", "celsius": [150, 250, 350], "pressures_Pa": {"precursor": 10, "inhibitor": 100, "co-reactant": 100}}, "surfaces": {"Cu(111)": {"is": "bare Cu(111)", "work_function_eV": {"r²SCAN+rVV10": 4.93}}, "SiOCH": {"is": "methylated amorphous SiO₂ (a model of SiOCH), with 2.8 Si–CH₃ and 1.4 OH per nm²", "note": "This is one patch of 1.5 nm² of one glass, whose sites differ from each other and from other patches'. It has strained small rings, and hollows about 5 Å deep. Its methyls are all on top, where a real low-k film also has them inside, and often pores.", "slab's_band_edges_from_the_vacuum_eV": {"r²SCAN+rVV10": {"highest_filled": -7.73, "lowest_empty": -1.43}, "HSE06-D3(BJ)": {"highest_filled": -8.57, "lowest_empty": -1.24}}}}, "precursor_on_the_clean_surfaces": {"Cu(111)": {"cell": "0.88 nm², 64 atoms before the gas, 4×4 k-points and 540 eV", "doubts": ["Some of these results are doubtful; see the notes after them."], "whole_molecule": {"held_by": "3 bonds between its C and the face's Cu and 3 bonds between its Ru and the face's Cu", "shortest_distances_Å": {"its C to the face's Cu": 1.97, "its Ru to the face's Cu": 2.8}, "its_most_stretched_bond": "Ru–C, by 7%", "bader_charge_of_the_bound_molecule_e": -0.49, "binding_energy_eV": {"r²SCAN+rVV10": -0.74, "rev-vdW-DF2": -0.19, "optB88-vdW": -0.2, "spread": "0.55 eV (74%)"}, "vibrations": "calculated", "desorption": {"log10_prefactor_per_second_at_250_C": 18.4, "log10_rate_constant_per_second": {"r²SCAN+rVV10": [10.4, 11.9, 12.9], "rev-vdW-DF2": ["at once", "at once", "at once"], "optB88-vdW": ["at once", "at once", "at once"]}}}, "fastest_reaction_by_r²SCAN+rVV10_at_250_C": {"equation": "Ru(tmm)(CO)₃ → Ru(tmm)(CO)₂* + CO*", "doubts": ["Its top is the highest structure on the lowest way through all that DFT's search calculated, and may be no true saddle.", "Some of these results are doubtful; see the notes after them."], "sort": "scission of its Ru–CO bond", "lengths_at_its_top_Å": {"Ru–C, parting": 2.1}, "bader_charge_of_the_gas's_atoms_at_its_end_e": -0.65, "reaction_energy_eV": {"r²SCAN+rVV10": -1.67, "rev-vdW-DF2": -1.08, "optB88-vdW": -1.12, "spread": "0.59 eV (35%)"}, "vibrations": "calculated", "log10_prefactor_per_second_at_250_C": 13.4, "notes_on_the_results": {"doubts": ["An approximate top stands in for its transition state, so its rate is rough. By r²SCAN+rVV10 at 250 °C its product mostly falls back, so its rate rests on the assumed further step, and would be higher if that is quicker, as when its parts move apart on the metal or one of them desorbs."]}}, "other_reactions": [{"equation": "Ru(tmm)(CO)₃ → Ru(CO)₃* + tmm*", "doubts": ["Some of these results are doubtful; see the notes after them."], "r²SCAN+rVV10": {"reaction_energy_eV": -1.66}, "notes_on_the_results": {"doubts": ["At 250 °C its product mostly falls back.", "One of its bonds parts where no saddle was located, so its saddle is that of another stage.", "Its saddle is very loose, or another motion's.", "On its path the molecule comes near its periodic image, so the values include that contact."]}}, {"equation": "Ru(tmm)(CO)₃ → C₇H₅O₃Ru* + H*, by C–H scission", "r²SCAN+rVV10": {"reaction_energy_eV": -0.54}}], "notes_on_the_results": {"doubts": ["The lowest pose, at -1.38 eV in r²SCAN+rVV10, has one of the molecule's own bonds open. It isn't taken as the bound molecule, as a reaction's path opens such a bond on its way. That can be easy, and a molecule that settles in that pose is held more firmly, and may face higher barriers, than is given."]}}, "SiOCH": {"cell": "1.45 nm², 109 atoms before the gas, 1×1 k-points and 540 eV", "whole_molecule": {"held_by": "1 hydrogen bond between its O and the face's H", "shortest_distances_Å": {"its O to the face's H": 2.1}, "bader_charge_of_the_bound_molecule_e": 0.0, "binding_energy_eV": {"r²SCAN+rVV10": -0.62, "rev-vdW-DF2": -0.55, "optB88-vdW": -0.78, "HSE06-D3(BJ)": -0.7, "ωB97M-V": -0.64, "spread": "0.23 eV (37%)"}, "vibrations": "calculated", "desorption": {"log10_prefactor_per_second_at_250_C": 17.4, "log10_rate_constant_per_second": {"r²SCAN+rVV10": [11.4, 12.6, "at once"], "rev-vdW-DF2": [12.3, "at once", "at once"], "optB88-vdW": [9.5, 11.0, 12.0], "HSE06-D3(BJ)": [10.5, 11.8, 12.7], "ωB97M-V": [11.2, 12.4, "at once"], "spread": [2.8, null, null]}}}, "fastest_reaction_by_r²SCAN+rVV10_at_250_C": {"equation": "O–H* + Ru(tmm)(CO)₃ → O–Ru(CO)₃(tmm·H)*", "doubts": ["Some of these results are doubtful; see the notes after them."], "sort": "addition of the face's O–H to its tmm ligand and its Ru", "lengths_at_its_top_Å": {"O–H, parting": 0.99, "H–C, forming": 1.87, "Ru–O, forming": 2.7}, "bader_charge_of_the_gas's_atoms_at_its_end_e": 0.73, "reaction_energy_eV": {"r²SCAN+rVV10": -0.94, "rev-vdW-DF2": -0.77, "optB88-vdW": -1.09, "HSE06-D3(BJ)": -0.95, "ωB97M-V": -1.05, "spread": "0.32 eV (34%)"}, "vibrations": "calculated", "log10_prefactor_per_second_at_250_C": 13.0, "notes_on_the_results": {"doubts": ["By r²SCAN+rVV10 at 250 °C its product mostly falls back, so its rate rests on the assumed further step, and would be higher if that is quicker.", "Its saddle is very loose, or another motion's.", "Its reaction energy is that of a lower form of the product, to which no way was calculated."]}}, "other_reactions": [{"equation": "Ru(tmm)(CO)₃ → Ru(tmm)(CO)₂* + CO", "r²SCAN+rVV10": {"reaction_energy_with_the_by_product_in_the_gas_eV": 1.17}}]}}, "inhibitor_on_the_clean_surfaces": {"Cu(111)": {"cell": "0.88 nm², 64 atoms before the gas, 4×4 k-points and 540 eV", "whole_molecule": {"held_by": "1 bond between its O and the face's Cu", "shortest_distances_Å": {"its O to the face's Cu": 2.08}, "bader_charge_of_the_bound_molecule_e": -0.03, "binding_energy_eV": {"r²SCAN+rVV10": -0.67, "rev-vdW-DF2": -0.47, "optB88-vdW": -0.52, "spread": "0.20 eV (30%)"}, "vibrations": "calculated", "desorption": {"log10_prefactor_per_second_at_250_C": 16.1, "log10_rate_constant_per_second": {"r²SCAN+rVV10": [9.0, 10.4, 11.3], "rev-vdW-DF2": [11.4, 12.3, 12.9], "optB88-vdW": [10.8, 11.8, 12.5], "spread": [2.4, 1.9, 1.6]}}}, "fastest_reaction_by_r²SCAN+rVV10_at_250_C": {"equation": "AcOH → OAc* + H*, by O–H scission", "doubts": ["Some of these results are doubtful; see the notes after them."], "sort": "scission of its O–H bond", "lengths_at_its_top_Å": {"O–H, parting": 1.51}, "bader_charge_of_the_gas's_atoms_at_its_end_e": -0.95, "vibrations": "calculated", "log10_prefactor_per_second_at_250_C": 13.1, "notes_on_the_results": {"doubts": ["By r²SCAN+rVV10 at 250 °C its H could return within a second, so its rate holds only if that H is carried off."]}}, "other_reactions": [{"equation": "AcOH → C₂H₃O₂* + H*, by C–H scission"}]}, "SiOCH": {"cell": "1.45 nm², 109 atoms before the gas, 1×1 k-points and 540 eV", "doubts": ["Some of these results are doubtful; see the notes after them."], "whole_molecule": {"held_by": "1 hydrogen bond between its O and the face's H and 1 hydrogen bond between its H and the face's O", "shortest_distances_Å": {"its O to the face's H": 1.76, "its H to the face's O": 1.98}, "bader_charge_of_the_bound_molecule_e": 0.01, "binding_energy_eV": {"r²SCAN+rVV10": -0.85, "rev-vdW-DF2": -0.79, "optB88-vdW": -0.95, "HSE06-D3(BJ)": -0.86, "ωB97M-V": -0.85, "spread": "0.16 eV (19%)"}, "vibrations": "calculated", "desorption": {"log10_prefactor_per_second_at_250_C": 17.1, "log10_rate_constant_per_second": {"r²SCAN+rVV10": [8.2, 9.9, 11.1], "rev-vdW-DF2": [8.9, 10.5, 11.5], "optB88-vdW": [7.0, 8.9, 10.2], "HSE06-D3(BJ)": [8.1, 9.9, 11.0], "ωB97M-V": [8.2, 9.9, 11.1], "spread": [1.9, 1.6, 1.3]}}}, "fastest_reaction_by_r²SCAN+rVV10_at_250_C": {"equation": "OH* + AcOH → OAc* + H₂O", "sort": "condensation of its O–H with the face's O–H group", "lengths_at_its_top_Å": {"O–H, parting": 1.18, "Si–O, parting": 1.8, "H–O, forming": 1.21, "Si–O, forming": 1.83}, "reaction_energy_with_the_by_product_in_the_gas_eV": {"r²SCAN+rVV10": 0.08, "rev-vdW-DF2": 0.09, "optB88-vdW": 0.02, "HSE06-D3(BJ)": 0.06, "ωB97M-V": 0.04, "spread": "0.07 eV"}, "desorption_barrier_of_the_by_product_eV": {"r²SCAN+rVV10": 0.4, "rev-vdW-DF2": 0.36, "optB88-vdW": 0.4, "HSE06-D3(BJ)": 0.39, "ωB97M-V": 0.37, "spread": "0.04 eV (10%)"}, "vibrations": "calculated", "log10_prefactor_per_second_at_250_C": 11.6}, "other_reactions": [{"equation": "AcOH → OAc* + H*, by O–H scission, opening one of the face's Si–O bonds", "notes_on_the_results": {"doubts": ["At 250 °C its product mostly falls back."]}}], "notes_on_the_results": {"doubts": ["The search for poses also met a reacted state (AcOH → C₂H₄O₂(CH₃)*, with what it took from the face in brackets) at about -1.0 eV in r²SCAN+rVV10, below the bound molecule and every product on the surface that is given. No path to it is given, so the molecule may be held more firmly than these values and rates suggest."]}}}, "inhibitor_layers": {"Cu(111)": {"form": "a layer of C₂H₃O₂ from AcOH, held by O–Cu bonds (AcOH → C₂H₃O₂* + ½ H₂)", "molecules_in_the_cell": 10, "molecules_per_nm2": 6.7, "height_Å": 4.5, "bonds_to_the_face": {"O–Cu": {"for_each_molecule": 2.2, "mean_Å": 2.01}}, "share_of_the_face_hidden_from_above": 0.97, "widest_opening_from_above_Å": 0.6, "widest_opening_with_one_missing_Å": 2.1, "energy_of_adding_the_first_eV": {"r²SCAN+rVV10": -0.81, "rev-vdW-DF2": -0.52, "optB88-vdW": -0.62, "spread": "0.29 eV (36%)"}, "loss_by_heat": {"equation": "C₂H₃O₂* → C₂H₃O* + O*", "doubts": ["An acid's layer on a metal may also decompose by C–H scission, which wasn't searched, and so may go far sooner than this.", "Some of these results are doubtful; see the notes after them."], "reaction_energy_eV": {"r²SCAN+rVV10": 2.23, "rev-vdW-DF2": 2.28, "optB88-vdW": 2.32, "spread": "0.09 eV (4%)"}, "vibrations": "calculated and estimated", "log10_rate_of_crossing_its_top_per_molecule_per_second": {"r²SCAN+rVV10": [-14.0, -8.8, -5.3], "rev-vdW-DF2": [-14.0, -8.8, -5.3], "optB88-vdW": [-14.5, -9.2, -5.6], "spread": [0.5, 0.4, 0.3]}, "notes_on_the_results": {"doubts": ["By r²SCAN+rVV10 at 250 °C its product mostly falls back, so its rate of crossing is an upper limit on its decomposing by this path.", "In C₂H₃O₂* → C₂H₃O* + O* nothing was followed to the gas. Its products lie where the path ended, which may be far above their lowest places. So the molecule may decompose nearly as fast as it crosses that top.", "At the top of C₂H₃O₂* → CH₃* + CO₂ one of the face's Cu atoms is pulled 3.0 Å out of it. The top's energy includes that, so it isn't the reaction's on a flat face."]}}, "loss_by_H₂": {"equation": "C₂H₃O₂* + H₂ → AcOH + H*", "doubts": ["Some of these results are doubtful; see the notes after them."], "reaction_energy_with_the_by_product_in_the_gas_eV": {"r²SCAN+rVV10": 0.86, "rev-vdW-DF2": 0.68, "optB88-vdW": 0.94, "spread": "0.26 eV (30%)"}, "the_same_with_the_product_settled_to_a_lower_form_which_the_rates_do_not_use_eV": {"r²SCAN+rVV10": 0.64, "rev-vdW-DF2": 0.46, "optB88-vdW": 0.72, "spread": "0.26 eV (41%)"}, "vibrations": "calculated", "log10_rate_per_molecule_per_second": {"r²SCAN+rVV10": [-5.0, -3.4, -2.3], "rev-vdW-DF2": [-5.5, -3.8, -2.6], "optB88-vdW": [-6.1, -4.2, -3.0], "spread": [1.1, 0.8, 0.7]}, "notes_on_the_results": {"doubts": ["A stretch of its way has no located saddle, and a higher one may lie there."]}}}, "SiOCH": {"form": "a layer of C₂H₃O₂ from AcOH, held by O–Si bonds, in place of some of the face's OH (AcOH + OH* → C₂H₃O₂* + H₂O)", "doubts": ["Some of these results are doubtful; see the notes after them."], "molecules_in_the_cell": 1, "molecules_per_nm2": 0.7, "height_Å": 2.2, "bonds_to_the_face": {"O–Si": {"for_each_molecule": 1.0, "mean_Å": 1.66}}, "share_of_the_face_hidden_from_above": 0.12, "widest_opening_from_above_Å": 12.2, "face's_protons_left_in_the_cell": {"O–H": 1}, "energy_of_adding_the_first_eV": {"r²SCAN+rVV10": 0.01, "rev-vdW-DF2": 0.06, "optB88-vdW": -0.03, "HSE06-D3(BJ)": 0.01, "ωB97M-V": -0.04, "spread": "0.10 eV"}, "loss_by_H₂": {"equation": "C₂H₃O₂* + H₂ → AcOH + H*", "reaction_energy_with_the_by_product_in_the_gas_eV": {"r²SCAN+rVV10": 1.08, "rev-vdW-DF2": 0.92, "optB88-vdW": 1.07, "HSE06-D3(BJ)": 0.93, "ωB97M-V": 1.06, "spread": "0.16 eV (15%)"}, "vibrations": "calculated", "log10_rate_per_molecule_per_second": {"r²SCAN+rVV10": [-14.5, -11.2, -8.9], "rev-vdW-DF2": [-13.9, -10.6, -8.4], "optB88-vdW": [-14.7, -11.3, -8.9], "HSE06-D3(BJ)": [-14.0, -10.7, -8.5], "ωB97M-V": [-16.7, -12.9, -10.3], "spread": [2.8, 2.3, 1.9]}}, "notes_on_the_results": {"doubts": ["The layer that we call full hides 12% of the face, not counting the face's own groups, and has an opening 12.2 Å wide. Molecules in another form might fill that."]}}}, "precursor_on_a_full_layer": {"Cu(111)": {"cell": "1.48 nm², with 178 atoms in the slab and its layer, 2×2 k-points and a cutoff of 540 eV", "not_searched": ["The clean face's reaction Ru(tmm)(CO)₃ → C₇H₅O₃Ru* + H*, by C–H scission wasn't searched here.", "The products of scission of its Ru–tmm bond didn't keep their bonds as DFT relaxed them."], "whole_molecule": {"held_by": "no bond or hydrogen bond, going by distances", "shortest_distances_Å": {"its C to an inhibitor's H": 2.82}, "height_of_its_Ru_above_the_undisturbed_layer's_highest_heavy_atom_Å": 3.9, "bader_charge_of_the_bound_molecule_e": -0.01, "binding_energy_eV": {"r²SCAN+rVV10": -0.35, "rev-vdW-DF2": -0.28, "optB88-vdW": -0.45, "spread": "0.17 eV (49%)"}, "vibrations": "estimated", "desorption": {"log10_rate_constant_per_second": {"r²SCAN+rVV10": ["at once", "at once", "at once"], "rev-vdW-DF2": ["at once", "at once", "at once"], "optB88-vdW": ["at once", "at once", "at once"]}}}, "fastest_reaction_by_r²SCAN+rVV10_at_250_C": {"equation": "[C₂H₃O₂]* + Ru(tmm)(CO)₃ → [C₂H₃O₂]Ru(tmm)(CO)₂* + CO, where the inhibitor's group is in square brackets", "doubts": ["Some of these results are doubtful; see the notes after them."], "sort": "an attack at a lone pair of the inhibitor's O", "lengths_at_its_top_Å": {"Ru–C, parting": 2.61, "Ru–O, forming": 2.71}, "reaction_energy_with_the_by_product_in_the_gas_eV": {"r²SCAN+rVV10": 1.29, "rev-vdW-DF2": 1.28, "optB88-vdW": 1.05, "spread": "0.24 eV (19%)"}, "desorption_barrier_of_the_by_product_eV": {"r²SCAN+rVV10": 0.13, "rev-vdW-DF2": 0.12, "optB88-vdW": 0.17, "spread": "0.05 eV (38%)"}, "vibrations": "estimated", "log10_prefactor_per_second_at_250_C": 13.3, "notes_on_the_results": {"doubts": ["Its saddle wasn't followed down to the reactants and the products."]}}, "other_reactions": [{"equation": "Ru(tmm)(CO)₃ → Ru(tmm)(CO)₂* + CO*", "doubts": ["Some of these results are doubtful; see the notes after them."], "notes_on_the_results": {"doubts": ["It rises to its products, with no saddle.", "At 250 °C its product mostly falls back.", "Its product is a neutral RuC₆H₆O₂ with no bond to the face or the layer, which could desorb. That wasn't calculated, so its rate isn't that of anything's staying, and leaves out any escape before that product falls back.", "The search moved inhibitors by up to 2.1 Å across the face, and the energies include that. No barrier to those moves was calculated, so the layer may block more than this shows.", "The search drew one of the face's own Cu atoms 3.8 Å up, and the energies include that. No barrier to that was calculated.", "The search drew one of the face's own Cu atoms 3.5 Å up in the products, and the energies include that. No barrier to that was calculated."]}}]}, "SiOCH": {"cell": "1.45 nm², with 114 atoms in the slab and its layer, 1×1 k-points and a cutoff of 540 eV", "whole_molecule": {"held_by": "no bond or hydrogen bond, going by distances", "shortest_distances_Å": {"its H to the face's Si": 2.95}, "height_of_its_Ru_above_the_undisturbed_layer's_highest_heavy_atom_Å": 1.2, "bader_charge_of_the_bound_molecule_e": 0.0, "binding_energy_eV": {"r²SCAN+rVV10": -0.52, "rev-vdW-DF2": -0.46, "optB88-vdW": -0.68, "HSE06-D3(BJ)": -0.59, "ωB97M-V": -0.56, "spread": "0.22 eV (42%)"}, "vibrations": "estimated", "desorption": {"log10_rate_constant_per_second": {"r²SCAN+rVV10": [12.7, "at once", "at once"], "rev-vdW-DF2": ["at once", "at once", "at once"], "optB88-vdW": [10.8, 12.1, 13.0], "HSE06-D3(BJ)": [11.9, 13.0, "at once"], "ωB97M-V": [12.2, "at once", "at once"]}}}, "fastest_reaction_by_r²SCAN+rVV10_at_250_C": {"equation": "Ru(tmm)(CO)₃ → Ru(tmm)(CO)₂* + CO", "doubts": ["Some of these results are doubtful; see the notes after them."], "sort": "loss of its CO to the gas", "lengths_at_its_top_Å": {"Ru–C, parting": 2.79, "Ru–O, forming": 2.71}, "reaction_energy_with_the_by_product_in_the_gas_eV": {"r²SCAN+rVV10": 1.08, "rev-vdW-DF2": 1.15, "optB88-vdW": 0.9, "HSE06-D3(BJ)": 1.02, "ωB97M-V": 0.75, "spread": "0.40 eV (37%)"}, "desorption_barrier_of_the_by_product_eV": {"r²SCAN+rVV10": 0.14, "rev-vdW-DF2": 0.12, "optB88-vdW": 0.19, "HSE06-D3(BJ)": 0.17, "ωB97M-V": 0.16, "spread": "0.07 eV (50%)"}, "vibrations": "estimated", "log10_prefactor_per_second_at_250_C": 13.3, "notes_on_the_results": {"doubts": ["Its saddle wasn't followed down to the reactants and the products."]}}, "other_reactions": [{"equation": "O–H* + Ru(tmm)(CO)₃ → O–Ru(CO)₃(tmm·H)*", "notes_on_the_results": {"doubts": ["At 250 °C its product mostly falls back."]}}, {"equation": "[C₂H₃O₂]* + Ru(tmm)(CO)₃ → [C₂H₃O₂]Ru(tmm)(CO)₂* + CO, where the inhibitor's group is in square brackets", "doubts": ["Some of these results are doubtful; see the notes after them."], "r²SCAN+rVV10": {"reaction_energy_with_the_by_product_in_the_gas_eV": 1.36}, "notes_on_the_results": {"doubts": ["Its saddle wasn't followed down to the reactants and the products."]}}]}}, "precursor_on_a_layer_with_one_molecule_missing": {"SiOCH": "The cell holds one molecule, so this is the clean surface."}, "run_times": {"about": "Measured hours of all the calculations that this pair draws on, most of which other records share. A card is a GPU.", "programs": ["dft", "dft", "PET-MAD-S 1.6.0", "dft-python", "simple-dftd3 1.7"], "r²SCAN+rVV10": {"core_hours": 1582.3, "card_hours": 0.31}, "rev-vdW-DF2": {"core_hours": 243.92}, "optB88-vdW": {"core_hours": 263.39}, "HSE06-D3(BJ)": {"core_hours": 2.2, "card_hours": 0.18}, "ωB97M-V": {"core_hours": 5.45, "card_hours": 0.37}, "searches, and other runs": {"core_hours": 1049.24, "card_hours": 0.32}}}